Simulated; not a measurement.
{"formula": "TaB2", "space_group": "P6/mmm", "property": "sound speeds, the Debye temperature, and rough estimates of the thermal conductivity", "method": {"name": "Christoffel's equation for sound, starting from the crystal as relaxed in rev-vdW-DF2", "program": "VASP 6.6.1", "run_in": "rev-vdW-DF2", "by_quantity": ["Debye temperature, longitudinal speed of sound, transverse speed of sound: rev-vdW-DF2, from the elastic constants"], "in_general": "The elastic constants, from strained cells in the ground state's own method, give the speeds and the Debye temperature. Cahill's model gives the conductivity of a glass, and Slack's formula a rough one for the crystal, with no scattering calculated and the anharmonicity guessed from Poisson's ratio. In our test on 51 measured crystals, with r²SCAN's elastic constants, Slack's was typically off by a factor of 2.6, either way. The ground state's own program gives the stresses. Our own scripts fit the elastic constants to them, and apply the published formulas."}, "values": {"longitudinal_sound_speed_of_a_polycrystal_in_km/s": 6.83, "shear_sound_speed_of_a_polycrystal_in_km/s": 4.01, "Debye_mean_of_the_sound_speeds_in_km/s": 4.43, "highest_sound_speed_in_any_direction_in_km/s": 7.04, "lowest_sound_speed_in_any_direction_in_km/s": 3.48, "acoustic_impedance_of_a_polycrystal_in_MRayl": 83.6, "Debye_temperature_from_the_elastic_constants_in_K": 630, "least_lattice_thermal_conductivity_at_300_K_by_Cahill's_model_in_W/(m_K)": 1.47, "lattice_thermal_conductivity_at_300_K_by_Slack's_formula_in_W/(m_K)": null}, "structure": {"cell": {"a": 3.092, "c": 3.319}, "sites": [["Ta", "1a", 0, 0, 0], ["B", "2d", "1/3", "2/3", 0.5]], "relaxed_in": "rev-vdW-DF2", "starting_structure": "a measured one from the Crystallography Open Database"}, "notes_on_the_results": {"notes": ["Sound, from the elastic constants by VASP's rev-vdW-DF2: in a polycrystal 6.83 km/s lengthwise and 4.01 in shear, from a bulk modulus of 309 GPa, a shear modulus of 197 GPa and a density of 12.24 g/cm³. Its acoustic impedance is 83.6 MRayl.", "The three waves' speeds in km/s are 7.00, 4.32 and 4.16 along a; 6.00, 4.16 and 4.16 along c. Over all directions they range from 3.48 to 7.04.", "Debye temperature: 630 K, from a mean speed of 4.43 km/s, which is over the single crystal's directions and weights the slowest waves most.", "Cahill's model gives 1.47 W/(m K) at 300 K for the conductivity that its lattice would have as a glass, which is roughly the least that it could have.", "In rev-vdW-DF2 it is a metal, whose electrons carry and scatter heat, so Slack's estimate is left out."]}, "run_times": {"this_calculation": ["The learned potential PET-OMat, finite-difference Hessian to precondition DFT's relaxation, 4 runs (3 atoms): 1 to 7 s each on 4 vCPUs (AMD EPYC), summing to 16 s.", "VASP, rev-vdW-DF2 relaxation in a fixed cell for the elastic constants, 4 runs (3 atoms, 12,672 k-points): from 46 s (1 step) to 4.3 min (2 steps) on 16 vCPUs, summing to 9.2 min.", "Together these used 2.5 vCPU-hours."]}}